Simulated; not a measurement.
{"formula": "CaGa2O4", "space_group": "P2_1/c", "property": "point defect", "of": {"defect": "Si on Ga's site", "site": ["Ga", "4e", 0.2898, 0.6096, 0.6177]}, "method": {"name": "r²SCAN supercell at one k-point, searched from several starting structures in PBEsol, corrected for its size, and set against HSE06's band edges", "program": "VASP 6.6.1, with our DFT code for the band edges and the permittivity, and pydefect 0.10.1 for the correction", "known_error": "Twenty donors' levels were 0.15 eV from measured ones on average, but the seven deeper than 0.1 eV were 0.4 off and the worst 1.4; formation energies were 0.5 eV off for Schottky and Frenkel pairs, nearly all in halides, and a like calculation of neutral oxygen vacancies was 0.8 eV off."}, "notes": ["The remaining notes are on the crystal's structure and ground state.", "The gap in r²SCAN is typically 20 to 30% too narrow, by our tests."], "caution": "Some of these results are doubtful; see the notes after them.", "values": {"host_band_gap_eV": 4.88, "stable_charges": [1, 0], "transition_levels": [{"charges": "+1/0", "above_valence_band_eV": 4.83, "below_conduction_band_eV": 0.05, "kind": "shallow donor"}], "formation_energy_with_fermi_level_at_valence_band_top_eV": {"+1": -3.22, "0": 1.61, "-1": 7.15}, "formation_energy_with_fermi_level_in_mid_gap_eV": -0.78, "growth_for_these_energies": {"favours_the_defect": "most", "chemical_potentials_from_elements_at_0_K_eV": {"Si": -3.05, "Ga": -0.14}, "in_equilibrium_with": ["solid CaGa₄O₇ from the Materials Project", "solid Ca₃Ga₄O₉ from the Materials Project", "solid GaO from our own calculations", "solid Ca₂SiO₄ from the Materials Project"]}}, "structure": {"cell": {"a": 7.967, "b": 8.807, "c": 10.588, "beta": 94.86}, "sites": [["Ca", "4e", -0.0009, 0.2127, 0.1297], ["Ca", "4e", 0.4615, 0.236, 0.1468], ["Ga", "4e", 0.1749, 0.554, 0.1392], ["Ga", "4e", 0.2356, 0.059, 0.3698], ["Ga", "4e", 0.2898, 0.6096, 0.6177], ["Ga", "4e", 0.3011, 0.0951, 0.8907], ["O", "4e", 0.029, 0.5285, 0.825], ["O", "4e", 0.1362, 0.7426, 0.0702], ["O", "4e", 0.2085, 0.0703, 0.044], ["O", "4e", 0.2317, 0.2454, 0.2856], ["O", "4e", 0.2753, 0.0848, 0.5411], ["O", "4e", 0.2752, 0.587, 0.303], ["O", "4e", 0.3723, 0.5633, 0.7819], ["O", "4e", 0.4871, 0.6639, 0.5525]], "relaxed_in": "r²SCAN", "starting_structure": "a measured one from the Crystallography Open Database"}, "ground_state": {"method": "r²SCAN", "program": "our DFT code", "energy_above_hull_meV_per_atom": 1, "magnetic_order": "none"}, "notes_on_the_results": {"notes": ["Charges from +1 to −1 were calculated, in a supercell of 112 atoms whose images lie 11.9 Å apart. There, at one mean-value k-point, away from Γ, VASP relaxed 13 defect structures with PBEsol, and then, with r²SCAN, the best at each charge that the defect held. A relaxation stops, often at its first step in the second functional, once it is predicted to gain under 4 meV more in the first or 8 meV in the second, and that gain is counted. One that runs out of steps may have up to 50 meV left. The size correction (after Kumagai and Oba) uses a static permittivity of 9.2 to 11.5 by axis. Of three sites it is on the one that is lowest at a charge of +1, by 0.05 and 0.19 eV in PBEsol. Its other charges were started only there, and on another site its levels may differ. Of the four sites that Ga has, only three were calculated.", "Aligned by the mean electrostatic potential, HSE06's valence-band top lies 0.77 eV below r²SCAN's, and its conduction-band bottom 0.35 eV above r²SCAN's, whose gap is 3.76 eV with the supercell's settings. Unless it is said below, a deep level stays put while those edges move, so its depth changes by that edge's shift.", "The level (+1/0) is shallow: no deeper state of its electron was found by a search that began in PBEsol, and a hydrogen-like model with a calculated band mass of 0.38 free-electron masses binds it by roughly 0.047 eV. No negative state was found to be stable in the gap (though the crossing (+1/−1) lies only 0.31 eV inside the conduction band).", "At a charge of +1, it has 4 O at 1.64 Å, where Ga had 4 O at 1.83 to 1.86 Å.", "At a charge of −1 it or the atoms near it can rearrange, but the best such structure that was found misses being stable by 0.66 eV where it comes nearest: it has 4 O at 1.61 to 1.67 Å, where Ga had 4 O at 1.83 to 1.86 Å.", "These energies put the crystal 1 meV per atom above its competing phases of other formulas, which is within the functional's error, so it is taken as level with them, which narrows the chemical potentials' range or fixes them.", "At a charge of −1 the extra electrons spread widely from each of the search's usual starting structures that settled in PBEsol, whose conduction band lies too low. So four distorted starting structures were relaxed again at a k-point where that band lies 0.54 eV higher. The lowest structure that kept those electrons localised was relaxed in r²SCAN at the usual k-point, and kept them there too.", "O₂ is taken as no richer than at 1000 K and 1 bar, and all else is at 0 K. With the Fermi level less than 3.22 eV above the valence-band top its energy is below zero, so it would form until it had pushed the Fermi level back.", "Only the nearest neighbours are listed, so longer bonds may be left out. HSE06 often makes so wide a gap too narrow, by a few tenths of an eV or, in the widest, by over 2 eV, so levels may lie further from one edge or both than is given, and one just inside the true gap may be missed. The edges' error also passes into the formation energies of charged states, and of those with a shallow or localised carrier.", "Another form of this crystal is 3 meV per atom lower, so this one may be unstable to a distortion that this supercell can't hold."]}, "run_times": {"this_property": ["Our DFT code, r²SCAN single point (56 atoms, 18 k-points): 14 s on 16 vCPUs (AMD EPYC).", "Our DFT code, HSE06 single point (56 atoms, 8 k-points): 2.6 min on 32 vCPUs (AMD EPYC).", "Our DFT code, r²SCAN single point with band energies (56 atoms, 36 k-points, bands at 4 k-points): 22 s on 16 vCPUs (AMD EPYC).", "Our DFT code, r²SCAN DFPT Γ-point phonons, permittivity and Born charges with their ground state (56 atoms, 18 k-points, further k-points of its own for the field's response): 12 min on 16 vCPUs (AMD EPYC).", "pydefect, finite-size charge corrections, 13 runs: 2 to 3 s each on 4 vCPUs (AMD EPYC), summing to 31 s.", "Its runs, timed or not, include those on the perfect crystal, and any on an element, but not those behind its hull of competing phases."]}}